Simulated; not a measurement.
{"formula": "ZnGeAs2", "space_group": "I-42d", "property": "core-level binding energy in X-ray photoemission", "of": {"line": "As 3d5/2"}, "method": {"name": "HSE06 without the valence electrons' spin–orbit coupling, with a core electron taken out of one atom in a supercell of 64 atoms, and the valence electrons relaxed (ΔSCF)", "program": "dft", "known_error": "In our tests without moments, this calculation in HSE06 put 15 measured lines of elements past Ti too low by 0.4 to 2.8 eV, so only differences between one element's crystals should be set against measurements."}, "notes": ["The hole leaves the supercell charged. The DFT code adds 0.14 eV for its periodic images, with the electrons' permittivity of 13.3 to 13.9 that it gives in r²SCAN.", "Counted from the valence band's top, an energy tells as much of that top as of the atom's charge, and a spectrum that is counted from the Fermi level would lie higher.", "The energies are the calculation's own, with no measured line to set their scale. In the supercell, the DFT code's search for a lower state of the electrons was off. Satellites, vibrations and surfaces are left out."], "caution": "The crystal's structure or ground state is in some doubt; see the notes after the results.", "values": {"binding_energy_from_the_valence_band_top_eV": 40.3, "counted_from": "the valence band's top"}, "structure": {"cell": {"a": 5.673, "c": 11.199}, "sites": [["Zn", "4a", 0, 0, 0], ["Ge", "4b", 0, 0, 0.5], ["As", "8d", 0.2511, 0.25, 0.125]], "relaxed_in": "r²SCAN", "starting_structure": "a measured one from the Crystallography Open Database"}, "ground_state": {"method": "r²SCAN", "program": "dft", "energy_above_hull_meV_per_atom": 0, "magnetic_order": "none"}, "notes_on_the_results": {"notes": ["The same calculation in plain r²SCAN gives 41.40 eV. Part of that difference is the core's own, and alike in all of the element's crystals.", "The remaining notes are on the crystal's structure and ground state.", "Only estimates put some other structures of this formula higher, so one may still be lower. They rest partly on a stored DFT result in the DFT code's r²SCAN+rVV10, shifted by a fit to the scale of the DFT code's r²SCAN, and partly on a structure that a learned potential relaxed, and DFT didn't.", "At its size, the gap in r²SCAN is typically 20 to 40% too narrow, by our tests, and can be under half the real one."]}, "run_times": {"this_property": ["HSE06 single point (8 atoms, 72 k-points): 21 s on 16 vCPUs (AMD EPYC).", "r²SCAN DFPT permittivity and Born charges with their ground state (8 atoms, 200 k-points, further k-points of its own for the field's response): 65 s on 16 vCPUs (AMD EPYC).", "pydefect, image-charge correction: 2 s on 4 vCPUs (AMD EPYC).", "HSE06 ΔSCF core-level binding energy from a ground state and a spin-polarised core-hole run (64 atoms, 9 k-points): 92 min on 32 vCPUs (Intel Xeon).", "r²SCAN single point (8 atoms, 72 k-points): 6 s on 4 vCPUs (AMD EPYC).", "r²SCAN ΔSCF core-level binding energy from a ground state and a spin-polarised core-hole run (64 atoms, 9 k-points): 3.7 min on 16 vCPUs (AMD EPYC).", "Together these used 50 vCPU-hours."]}}